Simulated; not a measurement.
{"formula": "InMoO4", "space_group": "P-3m1", "property": "phonon spectrum", "method": {"name": "harmonic phonons by finite displacements in r²SCAN+U", "program": "Our DFT code for the forces and phonopy 4.13 for the interpolation, with our own scripts for the force constants and sums", "known_error": "In our tests of r²SCAN, 11 of 136 crystals with a measured structure had an imaginary mode, and in 7 crystals whose lowest mode was at 20i to 73i cm⁻¹, VASP's lay within 9 cm⁻¹ of it."}, "notes": ["The force constants are from frozen waves at 4 distinct wavevectors, on a superlattice that is at least 11 Å across.", "The LO–TO splitting is from Born charges and ε∞ found by perturbation theory in our DFT code with r²SCAN+U.", "The zone's boundary is listed only where a wave doubles the cell.", "The dispersion's lines are in the reciprocal axes of the conventional cell, and run from Γ up to the wave that doubles the primitive cell. A point with * is interpolated, which is least sure for the lowest branches, and can make a real mode imaginary. At ζ = 0 the longitudinal modes have their shift for that direction. A mode with * that lies below the lowest calculated one may be the interpolation's own error.", "A negative frequency is an imaginary one.", "The remaining notes are on the crystal's structure and ground state.", "In our tests on oxides, the gap in r²SCAN with a U missed measured ones by 0.5 eV on average, and was about as often too wide as too narrow."], "caution": "Some of these results are doubtful; see the notes after them.", "values": {"has_imaginary_modes": true, "most_imaginary_frequency_cm-1": -59, "most_imaginary_at": "M", "highest_frequency_cm-1": 980, "optical_frequencies_at_gamma_cm-1": [27, 27, 32, 41, 44, 44, 104, 108, 108, 139, 139, 150, 195, 195, 221, 285, 285, 299, 314, 314, 332, 338, 338, 349, 349, 786, 786, 831, 831, 891, 943, 971, 978], "frequencies_at_zone_boundary_cm-1": {"M": [-59, 17, 26, 33, 37, 46, 97, 107, 112, 112, 115, 148, 154, 162, 177, 205, 206, 219, 259, 271, 282, 287, 316, 323, 328, 347, 357, 366, 787, 831, 842, 887, 907, 960, 966, 980], "A": [-27, -27, 31, 32, 32, 40, 40, 51, 76, 104, 117, 117, 126, 126, 146, 206, 206, 226, 286, 286, 312, 312, 321, 322, 322, 350, 361, 361, 783, 783, 834, 834, 942, 950, 970, 977], "L": [-24, 15, 45, 45, 45, 52, 86, 103, 108, 130, 133, 135, 143, 149, 174, 194, 211, 217, 258, 272, 283, 302, 310, 314, 338, 347, 355, 360, 784, 834, 858, 887, 901, 956, 965, 968]}, "dispersion_cm-1": {"(ζ, 0, 0)": {"ζ = 0": [0, 0, 0, 27, 32, 39, 41, 44, 44, 104, 108, 121, 139, 139, 150, 195, 221, 230, 285, 288, 299, 314, 314, 332, 338, 338, 349, 351, 786, 786, 831, 891, 943, 947, 971, 978], "ζ = 1/4*": [-38, 19, 23, 31, 38, 40, 69, 85, 86, 110, 124, 136, 140, 142, 149, 200, 219, 225, 274, 280, 290, 301, 317, 328, 329, 341, 354, 361, 786, 811, 831, 892, 921, 959, 968, 979], "ζ = 1/2": [-59, 17, 26, 33, 37, 46, 97, 107, 112, 112, 115, 148, 154, 162, 177, 205, 206, 219, 259, 271, 282, 287, 316, 323, 328, 347, 357, 366, 787, 831, 842, 887, 907, 960, 966, 980]}, "(ζ, ζ, 0)": {"ζ = 0": [0, 0, 0, 27, 32, 39, 41, 44, 44, 104, 108, 121, 139, 139, 150, 195, 221, 230, 285, 288, 299, 314, 314, 332, 338, 338, 349, 351, 786, 786, 831, 891, 943, 947, 971, 978], "ζ = 1/3*": [-70, 28, 28, 39, 85, 85, 92, 101, 101, 118, 118, 141, 163, 169, 169, 204, 204, 209, 262, 276, 276, 291, 315, 315, 336, 347, 347, 370, 814, 814, 842, 896, 896, 963, 963, 978], "ζ = 1/2": [-59, 17, 26, 33, 37, 46, 97, 107, 112, 112, 115, 148, 154, 162, 177, 205, 206, 219, 259, 271, 282, 287, 316, 323, 328, 347, 357, 366, 787, 831, 842, 887, 907, 960, 966, 980]}, "(0, 0, ζ)": {"ζ = 0": [0, 0, 0, 27, 27, 32, 44, 44, 85, 104, 108, 108, 139, 139, 150, 195, 195, 228, 285, 285, 314, 314, 332, 338, 338, 340, 349, 349, 786, 786, 831, 831, 943, 948, 971, 978], "ζ = 1/4*": [-10, -10, 23, 23, 32, 33, 41, 41, 82, 104, 112, 112, 133, 133, 148, 201, 201, 227, 285, 285, 313, 313, 325, 329, 329, 346, 357, 357, 785, 785, 833, 833, 942, 949, 970, 977], "ζ = 1/2": [-27, -27, 31, 32, 32, 40, 40, 51, 76, 104, 117, 117, 126, 126, 146, 206, 206, 226, 286, 286, 312, 312, 321, 322, 322, 350, 361, 361, 783, 783, 834, 834, 942, 950, 970, 977]}}, "density_of_states": {"bin_width_cm-1": 50, "percent_of_modes": [11, 9, 15, 5, 7, 10, 12, 6, 0, 0, 0, 0, 0, 0, 0, 3, 5, 3, 3, 8], "percent_imaginary": 2.7}, "mean_frequency_cm-1": null, "zero_point_energy_meV_per_atom": null, "vibrational_entropy_J_per_K_mol_atoms": null, "isochoric_heat_capacity_J_per_K_mol_atoms": null}, "structure": {"cell": {"a": 5.861, "c": 7.31}, "sites": [["In", "1a", 0, 0, 0], ["In", "1b", 0, 0, 0.5], ["Mo", "2d", "1/3", "2/3", 0.2462], ["O", "2d", "1/3", "2/3", 1.0111], ["O", "6i", 0.1665, 0.8335, 0.3221]], "relaxed_in": "r²SCAN+U (U = 2.7 eV on Mo)", "starting_structure": "a calculated one from the Open Quantum Materials Database"}, "ground_state": {"method": "r²SCAN+U", "program": "our DFT code", "energy_above_hull_meV_per_atom": 157, "magnetic_order": "none"}, "notes_on_the_results": {"notes": ["There are imaginary modes at 3 of the 4 wavevectors that were calculated. The lowest calculated mode is 59i cm⁻¹ at M. It has 58% of its kinetic energy on O and 40% on In. O moves furthest. So the crystal would distort at 0 K, unless zero-point motion prevents it. Heat can make such a structure stable, which harmonic phonons can't show.", "The optical frequencies at Γ are without the shift of the longitudinal modes, which takes none above the highest.", "The sums over the modes don't count as values, since they need every mode to be real. With every imaginary mode, which is 2.7% of all, taken as a real one of the same size, the sums over the zone give a mean frequency of 341 cm⁻¹, a zero-point energy of 63.3 meV per atom, and at 298 K an entropy of 28.8 and a heat capacity of 19.3 J/(K·mol of atoms). The lowest gap in the spectrum runs from 177 to 194 cm⁻¹.", "The remaining notes are on the crystal's structure and ground state.", "Another structure of this formula, one from Alexandria in space group Cmmm, lies 149 meV per atom below the crystal."]}, "run_times": {"this_property": ["Our DFT code, r²SCAN+U single point (12 atoms, 144 k-points): 15 s on 4 vCPUs (AMD EPYC).", "Our DFT code, r²SCAN+U single point, 41 runs: from 12 s (12 atoms, 144 k-points) to 41 s (24 atoms, 72 k-points) on 16 vCPUs (AMD EPYC), summing to 15 min.", "Our DFT code, r²SCAN+U DFPT permittivity and Born charges with their ground state (12 atoms, 4×4×4 k-mesh): 44 s on 16 vCPUs (AMD EPYC).", "phonopy, phonon spectrum and thermal properties from given force constants (12 atoms): 3 s on 4 vCPUs (AMD EPYC).", "phonopy, phonon density of states from given force constants (12 atoms): 2 s on 4 vCPUs (AMD EPYC).", "phonopy, phonon dispersion from given force constants (12 atoms): 2 s on 4 vCPUs (AMD EPYC).", "Together these used 4.3 vCPU-hours."]}}